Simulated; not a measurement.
{"formula": "Y6Ir2AuTe3", "space_group": "C2/m", "property": "optical response and colour of a metal", "method": {"name": "r²SCAN+rVV10", "program": "dft", "known_error": "In our tests on 21 metals, its reflectance near 633 nm missed the measured one by 4 percentage points in the median, but by 19 to 28 in copper, TiN and AuAl₂, and in an earlier test by 38 in VN."}, "notes": ["The spectrum is that of independent particles, without local fields or spin–orbit coupling. The free electrons' damping isn't calculated, but taken as 0.1 eV. The transitions between bands are smeared by 0.1 eV, and their lifetimes, which would smooth peaks and dips, are left out.", "A reflectance is a flat surface's at normal incidence, and the colour is that of its mirror reflection in daylight. They and ε are means over polarisations. The film is free-standing and has that mean ε, and the sunlight is AM1.5G. The sphere is far smaller than the wavelength, and a value for a range is a mean over photon energy. The dip is the lowest clear local minimum from 390 to 750 nm, and its place is only rough.", "The lowest plasmon is taken as the first energy at which ε₁ rises through zero with an ε₂ under 2, or under 5 if that zero is sharp. The strongest peak of energy loss can lie far higher. Over 8 eV ε₁ often grazes zero, so the plasmon can be many eV wide, and another zero could have counted. Its energy hasn't been tested against measurement."], "values": {"unscreened_plasma_energy_of_free_electrons_eV": 2.89, "least_unscreened_plasma_energy_over_polarisations_eV": 2.77, "polarisation_of_plasmon_and_onset": "in the direction in which the crystal conducts best", "lowest_plasmon_eV": 14.24, "interband_onset_eV": null, "reflectance_percent": {"450 nm": 35, "550 nm": 30, "633 nm": 27, "650 nm": 30}, "permittivity_at_633_nm": {"ε1": 3.3, "ε2": 4.8}, "dip_in_reflectance": {"wavelength_nm": 610, "reflectance_percent": 26}, "interband_ε2": {"0.5 eV": 38, "0.75 eV": 23, "1 eV": 14, "1.25 eV": 13, "1.5 eV": 12, "2 eV": 4.6, "3 eV": 12, "5 eV": 10}, "colour_CIELAB": {"L*": 61, "a*": -1, "b*": -8, "C*": 8}, "sunlight_absorbed_by_an_opaque_piece_percent": 57, "daylight_through_a_10_nm_film_percent": 53, "width_of_hyperbolic_range_eV": 0.0, "absorption_of_a_small_sphere_in_water_um2_per_um3": {"400 to 700 nm": 12, "700 to 1350 nm": 11}, "mean_interband_ε2_from_800_to_2500_nm": 18}, "structure": {"cell": {"a": 7.186, "b": 12.437, "c": 7.597, "beta": 108.3}, "sites": [["Y", "4i", 0.2847, 0, 0.7919], ["Y", "8j", 0.2486, 0.1772, 0.2131], ["Ir", "4g", 0, 0.3322, 0], ["Au", "2a", 0, 0, 0], ["Te", "2d", 0, 0.5, 0.5], ["Te", "4h", 0, 0.16, 0.5]], "relaxed_in": "r²SCAN+rVV10", "starting_structure": "a calculated one from the Alexandria database"}, "ground_state": {"method": "r²SCAN+rVV10", "program": "dft", "energy_above_hull_meV_per_atom": 72, "magnetic_order": "none"}, "notes_on_the_results": {"notes": ["The free electrons' plasma energy is 2.89 eV (3.1 at 40° from c, 2.8 at 21° from a and 2.8 along b). The plasmon is given for light polarised in the direction in which the crystal conducts best. That polarisation's ε₁ first rises through zero at 1.01 eV, but with an ε₂ of 14 that is too damped to count as a plasmon. The lowest zero that is sharp, or has little loss, is the plasmon at 14.24 eV.", "Up to 8 eV, the mean ε₂ of the transitions between bands has local peaks of 14 at 3.3 eV and 12 at 4.2 eV. For light polarised in the direction in which the crystal conducts best, the ε₂ of the transitions between bands is already over 1 at 0.3 eV, the lowest energy that is looked at, so no onset is given. A clear window, in which it stays under 1 just above the plasmon, is looked for only where the plasmon lies under 5 eV.", "At 633 nm, depending on the polarisation, the reflectance runs from 24 to 30%, a contrast of 6 points.", "Between 0.5 and 5 eV, a small sphere of it in water absorbs with its most prominent peak at 1.87 eV, where its cross-section for each volume is 19 μm² per μm³ and ε is −0.41 + 6.5i for the polarisation that absorbs most. By 5 eV that cross-section has risen further, to 43. The sphere's plasmon needs ε₁ near −3.5 and a small ε₂.", "From 1.43 eV to 1.90 eV, ε₁ is negative for one polarisation and positive for another, and that is the widest of several such stretches. But to count as hyperbolic it has to be larger in size than ε₂ in both, and no such range is 0.05 eV wide. Within that stretch it comes nearest at 1.72 eV, where ε is −2.3 + 9.9i at 4° from a and 3.0 + 5.5i nearly perpendicular to the ab plane."]}, "run_times": {"this_property": ["r²SCAN+rVV10 single point with independent-particle optics (12 atoms, 192 k-points, 213 bands, k·p interpolation between the k-points): 1.7 min on 16 vCPUs (AMD EPYC)."]}}